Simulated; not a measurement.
{"formula": "LuCuSeS", "space_group": "P3m1", "property": "orbital make-up of the electronic states", "method": {"name": "r²SCAN, with Löwdin's projections of the states", "program": "our DFT code", "known_error": "In our tests on 61 crystals, our DFT code and VASP agreed within 0.05 eV on a centre and 1 point on a share nine times in ten, but another choice of orbitals often changes a share by 10 to 60% of itself, and typically moves a centre by 0.1 eV, or by 0.3 for an early metal's d and 0.7 for a metal's p."}, "notes": ["Our DFT code projects the states on free atoms' orbitals, made orthogonal by Löwdin's method, and our own script averages over energy, so counts and shares are approximate.", "A shell's centre is the mean energy of the middle 80% of its filled states, over all its element's atoms, and its marks are the means around their 10% and 90% points. Its count includes its share of the bonds, so a formally empty shell has one too.", "Energies are from the valence-band top, and states are counted down to −12 eV, or −17 for Lu 5d, Se 4p and S 3p. A shell may have gaps between its marks, so its centre is a mean and needn't be a level. Weight in a distant band can pull a mark far out, and the centre too.", "The shares of the highest filled and the lowest empty state are means over any states that are degenerate with them. Those within 0.3 eV can differ, since a flatter band nearby can outweigh that state.", "The rest of the states lies in shells that aren't named, such as most elements' outer s, or in no orbital, as between the atoms. Most metals' empty p shells aren't projected on, so their neighbours' counts and shares take in part of that weight.", "The d shell of Lu is wide enough to take in part of the neighbours' states, so its weight in the filled states can be too high.", "r²SCAN puts Lu's filled 4f levels too high, so their centre is too shallow.", "These states are calculated without spin–orbit coupling, which would split Lu 4f and Se 4p.", "The remaining notes are on the crystal's structure and ground state.", "r²SCAN puts Cu's and Ag's filled d levels too high, so such a compound's gap is typically 0.6 to 1.1 eV too narrow, and can close."], "values": {"filled_shells": {"Lu 5d": {"electrons_per_atom": 1.9, "centre_eV": null, "lower_mark_eV": null, "upper_mark_eV": -1.4}, "Lu 4f": {"electrons_per_atom": 14.0, "centre_eV": -5.22, "lower_mark_eV": -5.3, "upper_mark_eV": -5.1}, "Cu 3d": {"electrons_per_atom": 9.8, "centre_eV": -2.05, "lower_mark_eV": -3.9, "upper_mark_eV": -1.0}, "Se 4p": {"electrons_per_atom": 4.8, "centre_eV": -3.89, "lower_mark_eV": -5.8, "upper_mark_eV": -0.9}, "S 3p": {"electrons_per_atom": 4.8, "centre_eV": -3.52, "lower_mark_eV": -5.1, "upper_mark_eV": -1.6}}, "shares_within_0.3_eV_of_the_valence_band_top_percent": {"Cu 3d": 43, "Se 4p": 36, "S 3p": 15, "Lu 5d": 4, "the rest": 3}, "shares_within_0.3_eV_of_the_conduction_band_bottom_percent": {"Lu 5d": 67, "Cu 3d": 6, "Se 4p": 6, "S 3p": 4, "the rest": 17}, "shares_of_the_highest_filled_state_percent": {"Cu 3d": 42, "Se 4p": 42, "S 3p": 13, "Lu 5d": 1, "Lu 4f": 1, "the rest": 1}, "shares_of_the_lowest_empty_state_percent": {"Lu 5d": 76, "S 3p": 5, "Cu 3d": 4, "Se 4p": 3, "the rest": 13}}, "structure": {"cell": {"a": 3.961, "c": 6.172}, "sites": [["Lu", "1a", 0, 0, 0], ["Cu", "1b", "1/3", "2/3", 0.4179], ["Se", "1c", "2/3", "1/3", 0.2802], ["S", "1b", "1/3", "2/3", 0.7857]], "relaxed_in": "r²SCAN", "starting_structure": "a calculated one, made by putting other elements into a structure from the Materials Project or the Crystallography Open Database and relaxing it with the learned potential PET-OMat"}, "ground_state": {"method": "r²SCAN", "program": "our DFT code", "energy_above_hull_meV_per_atom": 8, "magnetic_order": "none"}, "notes_on_the_results": {"notes": ["Part of Lu 5d lies far down, among the s bands, which pull its lower mark down to −13.4 eV, and can pull its centre too, which comes out at −4.73 eV, so neither is given as a value."]}, "run_times": {"this_property": ["Our DFT code, r²SCAN single point with density of states (4 atoms, 196 k-points, 2,304-point k-mesh for the density of states): 50 s on 4 vCPUs (Intel Xeon)."]}}